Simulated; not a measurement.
{"formula": "RbRe2O2F9", "space_group": "P2/c", "property": "electric field gradients and quadrupole couplings", "method": {"name": "r²SCAN+rVV10", "program": "dft", "known_error": "In our tests on 74 crystals, none a known magnet or with a U, 83 quadrupole couplings lay typically 10% from the measured ones, but small ones can be far off, and in four salts with nearly degenerate d orbitals Fe's Mössbauer splittings were mostly 1.6 to 3 times too large."}, "notes": ["The gradients are for atoms at rest. Vzz is the tensor's principal value of largest size. A coupling is the size of eQVzz/h, for the isotope's tabulated quadrupole moment Q (Stone, IAEA, INDC(NDS)-0833, 2021). A site's number counts its element's sites in the structure's order. The gradients are calculated with harder PAW data than usual, which can change the gradients at elements other than Re by about a tenth.", "Spin–orbit coupling is left out, which can move the gradients at and beside Re. In our tests it moved some heavy elements' by next to nothing, and Bi's in Bi₂Se₃ by over half.", "The gradients are those of the magnetic state, whose order, uneven filling of the orbitals or slight distortion can give a site a gradient or an asymmetry that the structure's symmetry forbids. Where it makes a site's atoms differ, the largest is given. An NQR line leaves out the hyperfine field of that order, which would split it.", "The remaining notes are on the crystal's structure and ground state.", "Without a U, the gap in r²SCAN+rVV10 of a compound with moments on an open d shell can be several times too narrow.", "With spin–orbit coupling a gap in r²SCAN+rVV10 is usually too narrow, so it needn't be nearer the real one than the gap without.", "The magnetic orders were compared without spin–orbit coupling, which is strong on Re, and can change which is lowest.", "r²SCAN+rVV10 can choose the wrong magnetic order, or give one to a crystal that really has none."], "caution": "The crystal's structure or ground state is in some doubt; see the notes after the results.", "values": {"sites": {"Rb": {"Vzz_1e21_V_per_m2": 0.4, "asymmetry": 0.77, "isotope": "87Rb", "quadrupole_coupling_size_MHz": 1.3, "highest_NQR_line_MHz": 0.709}, "Re": {"Vzz_1e21_V_per_m2": 37.1, "asymmetry": 0.1, "Vzz_axis": "towards a neighbouring O", "isotope": "187Re", "quadrupole_coupling_size_MHz": 1741, "highest_NQR_line_MHz": 521}, "O": {"Vzz_1e21_V_per_m2": -4.85, "asymmetry": 0.08, "isotope": "17O", "quadrupole_coupling_size_MHz": 3.0, "highest_NQR_line_MHz": 0.899}, "F1": {"Vzz_1e21_V_per_m2": 10.1, "asymmetry": 0.22}, "F2": {"Vzz_1e21_V_per_m2": 12.3, "asymmetry": 0.26}, "F3": {"Vzz_1e21_V_per_m2": 11.8, "asymmetry": 0.35}, "F4": {"Vzz_1e21_V_per_m2": 12.1, "asymmetry": 0.39}, "F5": {"Vzz_1e21_V_per_m2": 12.4, "asymmetry": 0.27}}}, "structure": {"cell": {"a": 5.69, "b": 5.08, "c": 14.505, "beta": 106.96}, "sites": [["Rb", "2e", 0, 0.1691, 0.25], ["Re", "4g", 0.3558, 0.2553, 0.6058], ["O", "4g", 0.2414, 0.3802, 0.4965], ["F", "2f", 0.5, 0.8975, 0.25], ["F", "4g", 0.1147, 0.3634, 0.6633], ["F", "4g", 0.2009, 0.0754, 0.0908], ["F", "4g", 0.3597, 0.0875, 0.9051], ["F", "4g", 0.4427, 0.4634, 0.3353]], "relaxed_in": "r²SCAN+rVV10", "starting_structure": "a guess, made by putting other elements into another crystal's structure, and relaxing or resizing it with learned potentials"}, "ground_state": {"method": "r²SCAN+rVV10", "program": "dft", "energy_above_hull_meV_per_atom": 0, "magnetic_order": "ferrimagnetic", "kind_of_order_is_decided_in_this_method": false}, "notes_on_the_results": {"notes": ["Among the atoms of Re, Vzz lies along 2 different directions.", "By Löwdin's projections, Re's d orbitals hold 4.40 electrons, and dxy + dx²−y² − (dxz + dyz)/2 − dz² is +0.30, with z along the axis of Vzz. These counts move charge from anions to cations, so they compare only between sites with like neighbours, and to about 0.03 electron. A positive imbalance makes Vzz more positive, but uneven p orbitals, which aren't counted, often outweigh it.", "The remaining notes are on the crystal's structure and ground state.", "The magnetic order is undecided, since the lowest states are too close to rank with confidence.", "The gap depends on the order: in r²SCAN+rVV10 and on the same k-points, another state, with opposed spins and no net moment, has a gap that is 0.05 eV wider."]}, "run_times": {"this_property": ["r²SCAN+rVV10 single point with electric field gradients (28 atoms, 96 k-points, spin-polarised, 800 eV cutoff): 3.9 min on 16 vCPUs (Intel Xeon).", "r²SCAN+rVV10 single point (28 atoms, 96 k-points, spin-polarised): 3.5 min on 16 vCPUs (Intel Xeon).", "Together these used 2.0 vCPU-hours."]}}